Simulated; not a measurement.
{"formula": "FeAl2O4", "space_group": "Fd-3m", "property": "the elastic constants, and the bulk, shear and Young's moduli", "method": {"name": "small strains, starting from the crystal as relaxed in RPBE", "program": "our DFT code", "run_in": "RPBE", "as_run": ["Our DFT code strained the relaxed crystal, in RPBE."], "in_general": "The cell is strained slightly along each independent direction, its atoms are relaxed, and the elastic constants are read from the stresses, in the ground state's own method and magnetic order. The moduli are Hill's means for a dense polycrystal at 0 K. They say how a perfect crystal gives at first, and nothing of when it yields or breaks. Our DFT code, VASP or ABINIT gives the forces and stresses, and our own scripts fit the constants to them. Outside our DFT code they also relax the atoms, and they correct VASP's stress for its cutoff.", "caveats": ["The ground state's runs didn't search the filling of the open d or f shell, so a state of lower energy, perhaps with a gap, may have been missed."]}, "notes": ["Our DFT code strained the relaxed crystal, in RPBE."], "caution": "Some of these results are doubtful; see the notes after them.", "values": {"bulk_modulus_in_GPa": null, "shear_modulus_in_GPa": null, "Young's_modulus_in_GPa": null}, "structure": {"origin_choice": 2, "cell": {"a": 8.28}, "sites": [["Fe", "8a", 0.125, 0.125, 0.125], ["Al", "16d", 0.5, 0.5, 0.5], ["O", "32e", 0.2651, 0.2651, 0.2651]], "relaxed_in": "RPBE", "starting_structure": "a calculated one from the Materials Project"}, "notes_on_the_results": {"notes": ["Stiffness: no reliable result. A strained cell lies 2.5 meV per atom higher than it would if its stress were linear in the strain, so the stresses give no reliable elastic constants. That can happen where a strain lets an open shell's orbitals or spins settle into another state, or where the crystal is near an instability.", "A linear fit to the stresses all the same gives, in GPa, C₁₁ = 199, C₁₂ = 163, C₄₄ = 102 (atoms relaxed under strains of about 2%, averaged over magnetic domains). Hill's mean of those gives a bulk modulus of 175 GPa and a shear modulus of 52.3 GPa. These numbers may be far off, and don't count as results."]}, "run_times": {"this_calculation": ["Our DFT code, RPBE relaxation in a fixed cell for the elastic constants, 5 runs (14 atoms, 12×12×12 k-mesh, spin-polarised): from 1.9 min (1 step) to 8.0 min (5 steps) on 16 vCPUs, summing to 24 min.", "Our DFT code, RPBE relaxation in a fixed cell for the elastic constants, with its SCF unconverged (14 atoms, 12×12×12 k-mesh, spin-polarised): 72 s on 16 vCPUs (AMD EPYC).", "Our DFT code, RPBE single point for the elastic constants (14 atoms, 12×12×12 k-mesh, spin-polarised): 2.0 min on 16 vCPUs (Intel Xeon).", "Together these used 7.2 vCPU-hours."]}}